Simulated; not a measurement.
{"formula": "La6CoGa2", "space_group": "P-62m", "property": "relaxed structure and formation energy", "method": {"name": "r²SCAN", "program": "dft", "known_error": "On alloys and other crystals with few anions or none in our tests, it missed measured formation enthalpies by 0.05 eV per atom and volumes by 1.5% on average. Its competing phases and elements may have used any of our builds. Put on one zero, their energies agreed within 0.13 meV per atom in nine of ten, but about one magnetic run in fifty ended in another state."}, "notes": ["A learned potential took the relaxation's first steps, and DFT finished it. No distortion of lower symmetry was looked for, except any that an order of spins or orbitals brings, so the crystal may be unstable against one.", "The hull is built from a list of measured and predicted phases of these elements, in the same method. Most of those were relaxed by a learned potential and then loosely by DFT, which in a few left the potential's cell as it was.", "In our tests the cohesive energies of 22 transition metals missed by 0.4 eV per atom on average, and a compound carries its elements' errors in proportion.", "The states at the Fermi level are averaged over about 0.1 eV.", "A label such as La1 counts that element's sites, in the structure's order.", "The formation energy is relative to double hcp La, ferromagnetic fcc Co (lower in r²SCAN than its usual form) and α-Ga.", "Our list of phases has no other structure of this formula, so none was compared.", "r²SCAN puts the magnetic metals Cr, Fe and Co too low in energy beside many of their compounds, so one that has been made can seem unstable, most of all where that element is among its competing phases. In our tests, the formation energies of CoSb, Co₂P, Zr₂Co, HfCo₂, FeGe, FeSi and Cr₃Si lay about 0.1 to 0.2 eV per atom above measured ones, but those of Pt's alloys with Cr or Fe (CrPt₃, FePt, FePt₃ and Fe₃Pt) lay about as far below."], "values": {"formation_energy_eV_per_atom": -0.287, "energy_above_hull_meV_per_atom": 67, "cohesive_energy_eV_per_atom": 4.06, "band_gap_eV": 0.0, "states_at_fermi_level_per_eV_per_atom": 1.24, "unenhanced_sommerfeld_coefficient_mJ_per_K2_per_mol_of_atoms": 2.92, "density_g_per_cm3": 6.69, "volume_Å3_per_atom": 28.46, "magnetic_order": "none", "list_of_orders": [{"order": "spins opposed in all of the Co–Co pairs at 3.99 Å (0.4 μB on Co)", "energy_meV_per_magnetic_atom": -2.5}, {"order": "no moments", "energy_meV_per_magnetic_atom": 0}], "dimensions_of_bonding": 3, "is_polar": false, "nearest_neighbours_Å": {"La–Co": 2.81, "La–Ga": 3.27}, "neighbours": {"La1": "4 Ga at 3.27 Å, 1 Co at 3.58 Å and 8 La (2 at 3.66, 4 at 3.68 and 2 at 3.94 Å)", "La2": "2 Co at 2.81 Å (89° apart), 2 Ga at 3.42 Å and 10 La at 3.46 to 3.94 Å", "Co": "9 La (6 at 2.81 and 3 at 3.58 Å)", "Ga": "9 La (6 at 3.27 and 3 at 3.42 Å)"}, "shortest_distances_of_other_pairs_Å": {"Co–Co": 3.94, "Ga–Ga": 3.94}, "lowest_mixture_of_other_formulas": [{"formula": "La8CoGa3", "space_group": "P6_3mc", "share_of_atoms": 0.889, "formation_energy_eV_per_atom": -0.391, "structure_is_by_analogy": true}, {"formula": "La4Co", "space_group": "I4_1/amd", "share_of_atoms": 0.062, "formation_energy_eV_per_atom": -0.05, "structure_is_from": "Alexandria"}, {"formula": "LaCo", "space_group": "P6_3/mmc", "share_of_atoms": 0.049, "formation_energy_eV_per_atom": -0.07, "structure_is_from": "our own calculations"}], "energy_above_that_mixture_meV_per_atom": 67}, "structure": {"cell": {"a": 8.661, "c": 3.944}, "sites": [["La", "3f", 0.4129, 0, 0], ["La", "3g", 0.7695, 0, 0.5], ["Co", "1a", 0, 0, 0], ["Ga", "2d", "1/3", "2/3", 0.5]], "relaxed_in": "r²SCAN", "before_relaxation": {"source": "a calculated one from the Alexandria database", "space_group": "P-62m", "cell": {"a": 8.74, "c": 3.876}, "sites": [["La", "3f", 0.4105, 0, 0], ["La", "3g", 0.7652, 0, 0.5], ["Co", "1a", 0, 0, 0], ["Ga", "2d", "1/3", "2/3", 0.5]]}}, "notes_on_the_results": {"notes": ["The relaxed crystal is itself among the listed phases, one from Alexandria.", "This is the lowest state found from eight collinear starts. The list's distances and energies, per Co, are from rougher runs with fewer k-points, on the structure relaxed from parallel spins. With the two compared states relaxed and with the full k-points, none of them lies lower."]}, "run_times": {"relaxation_and_ground_state": ["The learned potential PET-OMat, first guess at the structure, which DFT may not use (9 atoms): 11 s on 4 vCPUs (AMD EPYC).", "r²SCAN single point, 15 runs: from 16 s (9 atoms, 144 k-points, light settings) to 96 s (18 atoms, 80 k-points, spin-polarised, light settings) on 4 vCPUs (AMD EPYC), summing to 13 min.", "r²SCAN single point, 5 runs (18 atoms, spin-polarised): from 25 s (80 k-points, light settings) to 3.2 min (324 k-points) on 16 vCPUs (AMD EPYC), summing to 6.7 min.", "r²SCAN relaxation, 2 runs (9 atoms, 6 steps): 15 s (250 k-points) and 34 s (648 k-points) on 16 vCPUs (AMD EPYC).", "r²SCAN single point with band energies (9 atoms, 250 k-points, bands at 108 k-points): 26 s on 16 vCPUs (AMD EPYC).", "Together these used 3.0 vCPU-hours."]}}